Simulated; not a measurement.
{"formula": "CrIrTe4", "space_group": "C2/m", "property": "magnetic ground state among collinear orders", "method": {"name": "r²SCAN+rVV10", "program": "dft", "known_error": "On metals of V to Ni other than oxides and halides in our tests, it told rightly whether a magnet has a net moment or is an antiferromagnet in 82 of 96, made strong magnets' net moments 14% too large on average, and gave moments to 13 of 22 that have no magnetic order. Its competing phases and elements may have used any of our builds. Put on one zero, their energies agreed within 0.13 meV per atom in nine of ten, but about one magnetic run in fifty ended in another state."}, "notes": ["The moments are spins alone, and a site's is that within a sphere whose radius is about 0.4 of its atom's shortest bond.", "A label such as Te1 counts that element's sites, in the structure's order.", "The values with spin–orbit coupling rest on a further run, with no atom moved and the spins started along c. All the others leave it out.", "Plain r²SCAN's moments in the antiferromagnetic metals that we tested were about right where the measured ones are large, but 1 to 2 μB too high where those are about 2 μB or less. Plain r²SCAN also gives moments, small or large, to many metals that have no magnetic order."], "caution": "Some of these results are doubtful; see the notes after them.", "structure": {"cell": {"a": 13.281, "b": 3.938, "c": 6.677, "beta": 120.06}, "sites": [["Cr", "2a", 0, 0, 0], ["Ir", "2d", 0, 0.5, 0.5], ["Te", "4i", 0.126, 0, 0.4677], ["Te", "4i", 0.3713, 0, 0.0385]], "relaxed_in": "r²SCAN+rVV10", "starting_structure": "a calculated one from the Alexandria database"}, "values": {"magnetic_order": "antiferromagnetic", "kind_of_order_is_decided_in_this_method": true, "net_moment_μB_per_formula_unit": 0.0, "site_moments_μB": {"Cr": [3.05, -3.05], "Ir": [0.04, -0.04], "Te1": [0.06, -0.06], "Te2": [0.11, -0.11]}, "with_spin_orbit": {"sizes_of_spin_moments_μB": {"Cr": 3.05}}, "without_it_on_the_same_k_points": {"sizes_of_spin_moments_μB": {"Cr": 3.05}}, "list_of_orders": [{"order": "spins opposed in none of the Cr–Cr pairs at 3.93 Å, half at 6.63 Å and all at 6.96 Å", "energy_meV_per_magnetic_atom": -16.6}, {"order": "the ground state's order (spins opposed in none of the Cr–Cr pairs at 3.93 Å, none at 6.63 Å and all at 6.96 Å)", "energy_meV_per_magnetic_atom": -14.6}, {"order": "spins opposed in none of the Cr–Cr pairs at 3.93 Å, all at 6.63 Å and all at 6.96 Å", "energy_meV_per_magnetic_atom": -12.8}, {"order": "spins opposed in none of the Cr–Cr pairs at 3.93 Å, all at 6.63 Å and none at 6.96 Å", "energy_meV_per_magnetic_atom": -5.0}, {"order": "parallel spins", "energy_meV_per_magnetic_atom": 0}, {"order": "spins opposed in all of the Cr–Cr pairs at 3.93 Å, all at 6.63 Å and half at 6.96 Å", "energy_meV_per_magnetic_atom": 39}]}, "ground_state": {"method": "r²SCAN+rVV10", "program": "dft", "energy_above_hull_meV_per_atom": 66}, "notes_on_the_results": {"notes": ["By their coarse meshes of k-points, the list's energies can be several meV off.", "Spins are parallel out to 6.68 Å, and opposed in all of the Cr–Cr pairs at 6.93 Å and in none at 7.75 Å. The spins form alternating (100) layers, 5.7 Å apart.", "This is the lowest state found from eight collinear starts. The list's distances and energies, per Cr, are from rougher runs with fewer k-points, on the structure relaxed from parallel spins. With the two compared states relaxed and with the full k-points, this state lies 21 meV per Cr below parallel spins. The order that is lowest in the list ends 3.6 meV per Cr above this one. The list leaves out further states, from +40 up."]}}